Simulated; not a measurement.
{"formula": "Ta2Nb2Mo3", "space_group": "R-3m", "property": "optical response and colour of a metal", "method": {"name": "r²SCAN", "program": "dft", "known_error": "In our tests on 21 metals, its reflectance near 633 nm missed the measured one by 4 percentage points in the median, but by 19 to 28 in copper, TiN and AuAl₂, and in an earlier test by 38 in VN."}, "notes": ["The spectrum is that of independent particles, without local fields or spin–orbit coupling. The free electrons' damping isn't calculated, but taken as 0.1 eV. The transitions between bands are smeared by 0.1 eV, and their lifetimes, which would smooth peaks and dips, are left out.", "A reflectance is a flat surface's at normal incidence, and the colour is that of its mirror reflection in daylight. They and ε are means over polarisations. The film is free-standing and has that mean ε, and the sunlight is AM1.5G. The sphere is far smaller than the wavelength, and a value for a range is a mean over photon energy.", "The lowest plasmon is taken as the first energy at which ε₁ rises through zero with an ε₂ under 2, or under 5 if that zero is sharp. The strongest peak of energy loss can lie far higher. Over 8 eV ε₁ often grazes zero, so the plasmon can be many eV wide, and another zero could have counted. Its energy hasn't been tested against measurement."], "structure": {"cell": {"a": 4.528, "c": 19.905}, "sites": [["Ta", "6c", 0, 0, 0.43], ["Nb", "6c", 0, 0, 0.2858], ["Mo", "3a", 0, 0, 0], ["Mo", "6c", 0, 0, 0.1434]], "relaxed_in": "r²SCAN", "starting_structure": "a calculated one from the Alexandria database"}, "values": {"unscreened_plasma_energy_of_free_electrons_eV": 7.29, "least_unscreened_plasma_energy_over_polarisations_eV": 7.14, "polarisation_of_plasmon_and_onset": "none, as they are those of the mean ε", "lowest_plasmon_eV": 10.99, "interband_onset_eV": null, "reflectance_percent": {"450 nm": 59, "550 nm": 60, "633 nm": 61, "650 nm": 62}, "permittivity_at_633_nm": {"ε1": -4.4, "ε2": 27}, "interband_ε2": {"0.5 eV": 55, "0.75 eV": 33, "1 eV": 27, "1.25 eV": 26, "1.5 eV": 28, "2 eV": 26, "3 eV": 22, "5 eV": 20}, "plasmonic_quality_−ε1/ε2_at_633_nm": 0.16, "colour_CIELAB": {"L*": 82, "a*": 1, "b*": 1, "C*": 1}, "sunlight_absorbed_by_an_opaque_piece_percent": 32, "daylight_through_a_10_nm_film_percent": 16, "width_of_hyperbolic_range_eV": 0.0, "absorption_of_a_small_sphere_in_water_um2_per_um3": {"400 to 700 nm": 11, "700 to 1350 nm": 4.0}, "mean_interband_ε2_from_800_to_2500_nm": 31}, "ground_state": {"method": "r²SCAN", "program": "dft", "energy_above_hull_meV_per_atom": 84, "magnetic_order": "none"}, "notes_on_the_results": {"notes": ["The free electrons' plasma energy is 7.29 eV (7.1 across c and 7.6 along c). The mean ε₁ first rises through zero at 4.09 eV, but with an ε₂ of 14 that is too damped to count as a plasmon. The lowest zero that is sharp, or has little loss, is the plasmon at 10.99 eV.", "Up to 8 eV, the mean ε₂ of the transitions between bands has a local peak of 20 at 5.0 eV. It is already over 1 at 0.3 eV, the lowest energy that is looked at, so no onset is given. A clear window, in which it stays under 1 just above the plasmon, is looked for only where the plasmon lies under 5 eV.", "At 633 nm, depending on the polarisation, it reflects 62% across c and 59% along c, a contrast of 3 points.", "The absorption of a small sphere of it in water has no strong, clear peak between 0.5 and 5 eV, but rises to 27 μm² per μm³ by 5 eV. The sphere's plasmon needs ε₁ near −3.5 and a small ε₂.", "From 4.66 eV to 4.89 eV, ε₁ is negative for one polarisation and positive for another, and that is the widest of several such stretches. But to count as hyperbolic it has to be larger in size than ε₂ in both, and no such range is 0.05 eV wide. Within that stretch it comes nearest at 4.76 eV, where ε is −1.7 + 21i across c and 0.92 + 17i along c."]}, "run_times": {"this_property": ["r²SCAN single point with independent-particle optics (7 atoms, 500 k-points, 120 bands, k·p interpolation between the k-points): 1.9 min on 4 vCPUs (Intel Xeon)."]}}